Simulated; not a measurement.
{"formula": "Rb2VI4Cl2", "space_group": "C2/m", "property": "refractive index and optical absorption", "method": {"name": "r²SCAN+U+rVV10 by independent particles, moved to HSE06's gap, without excitons, local fields, phonons or spin–orbit coupling", "program": "dft", "known_error": "We have no test on magnets, and in our tests on 54 other crystals with direct gaps over 1.2 eV, it missed the refractive index measured below the gap by 3% on average."}, "notes": ["HSE06 can hold up moments and open a false gap in a compound that is really a metal, as many with one d electron or a mixed valence are.", "The onsets share the error of HSE06's gap. In our tests on 44 magnetic insulators of 3d metals, HSE06 missed the measured gap, mostly an edge of absorption, by 0.7 eV on average, and was usually too wide.", "The remaining notes are on the crystal's structure and ground state.", "In our tests on five chlorides and bromides, the gap in r²SCAN with a U was up to 1.5 eV too narrow.", "r²SCAN+U+rVV10 can choose the wrong magnetic order, or give one to a crystal that really has none.", "A U can give moments to a compound with one d electron that really has none, as it does the metal SrVO₃, and VO₂, whose ions really pair."], "caution": "Some of these results are doubtful; see the notes after them.", "values": {"refractive_index_at_long_wavelengths": 2.24, "electronic_permittivity": 5.03, "refractive_index_at_589_nm": 1.89, "refractive_index_at_589_nm_by_polarisation": {"at 57° from c": 1.32, "at 8° from b": 2.03, "at 17° from a": 2.31}, "birefringence_at_long_wavelengths": 0.096, "birefringence_at_589_nm": 0.989, "abbe_number": null, "onset_of_direct_absorption_at_1_per_μm_eV": 1.52, "onset_above_band_gap_eV": 0.39, "onset_of_direct_absorption_at_10_per_μm_eV": 1.81, "direct_absorption_at_589_nm_per_μm": 11, "efficiency_of_an_ideal_solar_cell_0.5_μm_thick_by_direct_absorption_percent": 23.4}, "structure": {"cell": {"a": 12.638, "b": 8.073, "c": 8.094, "beta": 130.18}, "sites": [["Rb", "4i", 0.2493, 0, 0.7848], ["V", "2a", 0, 0, 0], ["I", "8j", 0.024, 0.2426, 0.2653], ["Cl", "4i", 0.2308, 0, 0.2001]], "relaxed_in": "r²SCAN+U+rVV10 (U = 1 eV on V)", "starting_structure": "a calculated one, made by putting other elements into a structure from the Materials Project or the Crystallography Open Database and relaxing it with the learned potential PET-OMat"}, "ground_state": {"method": "r²SCAN+U+rVV10", "program": "dft", "energy_above_hull_meV_per_atom": 82, "magnetic_order": "antiferromagnetic", "kind_of_order_is_decided_in_this_method": false}, "notes_on_the_results": {"notes": ["Every transition is moved up by 0.82 eV, which makes the least direct gap 1.13 eV, as in HSE06. That is also its band gap.", "The transition across r²SCAN+U+rVV10's least direct gap is forbidden or nearly so: its Kane energy 2|p|²/m is under 0.01 eV. No transition at that point up to 3.0 eV higher has a mean Kane energy of 1 eV.", "Direct absorption that is under 1 per μm, but can still matter in a thick piece, begins at the least direct gap of 1.13 eV.", "Some polarisation reaches 1 per μm at 1.48 eV, and at 1.57 eV all of them do, a spread of 0.08 eV. The first polarisation lies at 55° from a and the last at 39° from c, 81° apart.", "Up to 8 eV, the mean ε₂, smoothed by 0.1 eV, has peaks of 3.9 at 1.9 eV, 4.7 at 3.7 eV, 3.2 at 4.3 eV and 1.5 at 5.9 eV.", "Light of 589 nm lies above the direct gap, so the index there is the real part of a complex one, which we haven't tested and which can change fast with the wavelength. The mean index doesn't rise from 656 nm to 486, where it is 2.68 and 2.30, so it has no Abbe number.", "The mean indices, the absorption, its onsets and the efficiency are from n and k averaged over the three principal polarisations, whose permittivities are the eigenvalues of the complex tensor. The electronic permittivity is the mean of those eigenvalues in the static limit, and so needn't be the mean index squared. At 589 nm the three polarisations have indices of 1.37, 2.03 and 2.28, and coefficients 4πk/λ of 21, 5.5 and 6.8 per μm. The principal polarisations aren't all linear here, so their indices differ from those of linear ones, which give the birefringence. The onsets that are given for single polarisations are for linear ones, which needn't be these. Where the polarisations differ much, a real film or powder can be far from their mean, depending on its grains' size and orientation.", "Sunlight (AM1.5G) offers 43.6 mA/cm² above the band gap of 1.13 eV, of which a film 500 nm thick on a mirror, with no reflection at its front, absorbs 30.8. With only the radiative loss of a perfect absorber with that gap, a film's efficiency would be 23.4%. That is as uncertain as the absorption near the edge.", "The shift exceeds the gap that it corrects, so the strength of the absorption near the edge is uncertain. Where that absorption is strong, the index is uncertain too, even at long wavelengths. In a magnet one shift for all transitions is crude, and those within an ion's own shell, which colour many such crystals, are missing. If p, d or f levels of I form a band edge, spin–orbit coupling mixes them, which can brighten a weak or forbidden transition, though not one that parity forbids, and can shrink the spread between polarisations.", "The remaining notes are on the crystal's structure and ground state.", "The magnetic order is undecided, since the lowest states are too close to rank with confidence. The spins lie 7.5 Å or more apart and hardly couple, so they would be paramagnetic at all but the lowest temperatures."]}, "run_times": {"this_property": ["HSE06 single point with band energies (18 atoms, 12 k-points, bands at 6 k-points, spin-polarised): 67 s on 32 vCPUs (Intel Xeon).", "r²SCAN+U+rVV10 single point with independent-particle optics (18 atoms, 64 k-points, 231 bands, k·p interpolation between the k-points, spin-polarised): 5.7 min on 16 vCPUs (Intel Xeon).", "r²SCAN+U+rVV10 single point with independent-particle optics (18 atoms, 64 k-points, 1 k-point for the optics, 35 empty bands, spin-polarised): 59 s on 16 vCPUs (AMD EPYC).", "Together these used 2.4 vCPU-hours."]}}